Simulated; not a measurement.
{"fragment": "CCHCHC", "formula": "C4H2", "covered_by": "O*, 6 in the cell, or 5.5 a nm²", "face": "Ir(211)", "about": "Part of a network of reactions for the thermal atomic layer deposition of Ir on itself. The slab was cut from the crystal at rev-vdW-DF2's lattice (a = 3.859 Å), and is 8.5 Å thick, with its lowest 50% of atoms held. It has (111) terraces three atoms wide, between (100) steps. In rev-vdW-DF2's tests of this slab with Cl, CO and an adatom, a finer k-mesh than the energies' moved an energy of adsorption by up to 0.008 eV (0.4%), a wider cell (where the site was the same) by 0.009 eV (0.5%), and more held layers by 0.02 eV (1.2%), where the percentages are of those energies' mean size.", "method": "Plane-wave PAW DFT in our DFT code. rev-vdW-DF2 made the structures and vibrations, from starts that learned potentials proposed, and r²SCAN+rVV10, optB88-vdW and RPBE are single points on those structures. optB88-vdW is close kin to rev-vdW-DF2, so their agreement shows little. RPBE has no dispersion, so it binds large fragments too weakly, to the slab and to each other. A star marks what is adsorbed. Energies are electronic, with no zero-point energy unless they say so. PET-MAD ran with D3 dispersion. The slab is Ir72, with its lowest 36 atoms held, in a cell of 1.09 nm² by 25 Å, with a dipole correction. Its k-mesh is 2×2 shifted for structures and 3×3 shifted for energies, which are extrapolated from a Gaussian smearing of 0.2 eV. Each energy had a search for lower electronic states. rev-vdW-DF2's also tested for a magnet, and the other methods have spin only where it found one. In a bond or a structure the slab's atoms are marked (s) and the layer's (l), and z is from the slab's highest atom under the layer alone. Atoms count as bonded within 1.22 times the sum of their covalent radii plus 0.1 Å, and hollows of different stacking aren't told apart. Wavenumbers are with the slab held still, so by the reduced mass the stretch of a bond to one of its atoms is too low, by up to about half where that atom is much the lighter. The layer is held still too, so the stretch of a heavy atom's bond to one of its light atoms can be several times too low. The layer's copies are spectators, and whatever the equation names is added to them. Every structure has that same count, which stay whole on the slab but are arranged anew, and its energy is taken against the layer alone, as its own search arranged it, which needn't be the lowest way. What is added can squeeze the spectators into the rest of a small cell, which can cost more than on a wide face at this coverage. Only a metal atom that is added, bare or in a complex, may bond to spectators, and not if one of its ligands is their like. Any other bond to one counts as another species, and so as another step. Whether such a layer would form, or last at a process's temperature, isn't tested here.", "the_layer_alone_in_rev-vdW-DF2": {"copies_by_their_bonds": {"O to 2 Ir": 4, "O to 3 Ir": 2}}, "known_errors": ["Against 9 binding energies of H, O and small molecules on Ru, Rh and Ir, derived from measurements, the mean absolute error was 0.33 eV (29% of the mean size) in rev-vdW-DF2, 0.49 (43%) in r²SCAN+rVV10, 0.33 (29%) in optB88-vdW and 0.29 (25%) in RPBE. In rev-vdW-DF2, all of them were too strong. RPBE's error is mostly that of NH₃ and two alkanes, which it binds too weakly or not at all. In rev-vdW-DF2, 7 differences between them of over 0.2 eV (0.61 on average) were 25% off, and 100% had the right sign. So rev-vdW-DF2 missed our pass mark (0.2 eV and 25%, with differences under 50% off and 85% right in sign). Trends between faces are barely tested. No measured case had a halogen, a precursor or a large ligand, or was on Mo or a compound.", "That check is of clean faces. Among spectators only two values were checked, water's binding among O on Ru and CO's barrier to burning among O on Rh (with 0.44 of a layer, against the measured 0.5), and the mean absolute error was 0.18 eV (20% of the mean size) in rev-vdW-DF2, 0.33 (37%) in r²SCAN+rVV10, 0.18 (21%) in optB88-vdW and 0.27 (30%) in RPBE. These are too few for a pass.", "A lower arrangement may exist. A fragment that is no step's reactant has seldom had such a start.", "Of 161 random states and tops on covered faces, a search twice as long from another seed found one lower by over 0.1 eV for 29 (18%), by 1.12 eV at most, and only a higher one for 25. It found one for 1 of the 2 that had none.", "In 14 random cases with no spin in the narrower cells, VASP's r²SCAN+rVV10 gave the saddles' heights over their two ends within 0.008 eV of this program's on average (1.0% of their mean size), and 0.04 eV at worst."], "search": "The learned potential PET-MAD relaxed 68 starts, and then 32 changes to the lowest. Some were set aside, as it bonded to a spectator (7 starts); a spectator rose out of contact with the slab (5 starts); it broke up (2 starts). Another learned potential relaxed the lowest again. DFT relaxed 5 of the proposed structures.", "reaction": "4 CH4(g) → CCHCHC* + 7 H2(g)", "its_energy_eV": {"covered": {"rev-vdW-DF2": 4.36, "r²SCAN+rVV10": 4.75, "optB88-vdW": 4.54, "RPBE": 5.81, "range": "1.45 eV, 30% of their mean size (0.39 eV without RPBE)", "signs": "agree"}, "clean": {"rev-vdW-DF2": 3.72, "r²SCAN+rVV10": 4.06, "optB88-vdW": 3.92, "RPBE": 5.09}}, "rise_from_the_clean_face_eV": {"rev-vdW-DF2": 0.64, "r²SCAN+rVV10": 0.69, "optB88-vdW": 0.62, "RPBE": 0.72, "range": "0.10 eV, 15% of their mean size (0.07 eV without RPBE)", "signs": "agree"}, "in_rev-vdW-DF2": {"bonded": "C to 3 Ir; C to 1 Ir; C to 4 Ir", "bonded_on_the_clean_face": "C to 3 Ir (×2); C to 1 Ir (×2)", "bonds_to_the_slab_Å": {"C1–Ir(s)": [1.92, 2.03, 2.14], "C2–Ir(s)": [2.4], "C6–Ir(s)": [2.01, 2.1, 2.18, 2.42]}, "own_bonds_Å": {"C1–C2": 1.43, "C2–H3": 1.09, "C2–C4": 1.4, "C4–H5": 1.09, "C4–C6": 1.44}, "bader_charge_e": -0.51, "bader_charges_e": {"C1": -0.36, "C2": -0.03, "H3": 0.12, "C4": 0.01, "H5": 0.12, "C6": -0.37}, "work_function_eV": {"the_layer_alone": 6.39, "with_it": 6.04}, "wavenumbers_cm-1": "129 248 292 336 407 449 476 646 778 818 888 1067 1109 1172 1350 1368 3071 3093", "to_the_nearest_spectators_Å": ["C6–O(l) 2.95", "H3–O(l) 3.01", "C6–O(l) 3.49"], "structure_Å": "C1 0.00 0.00 0.20; C2 -0.69 0.61 1.30; H3 -0.17 1.11 2.12; C4 -2.07 0.42 1.25; H5 -2.77 0.81 2.00; C6 -2.57 -0.33 0.13; Ir(s) -1.03 -0.88 -1.31; Ir(s) -0.58 1.81 -0.77; Ir(s) 1.62 -0.05 -0.82; Ir(s) -3.10 0.85 -1.52; Ir(s) -2.45 -2.74 -0.04; Ir(s) -4.45 -1.02 -0.03; O(l) -5.24 0.30 1.22; O(l) 1.04 3.74 1.29; O(l) -1.28 -3.33 1.34"}, "run_times": ["a search for a fragment's layers with the learned potential PET-MAD (94 atoms): 4,144 s on 16 vCPUs (AMD EPYC).", "anneals by molecular dynamics, and relaxations with a learned potential, and not DFT (78 atoms): 86 s on one shared H100.", "relaxations with a learned potential, and not DFT, 2 runs (78 to 84 atoms): 1 to 2 s each on one shared H100.", "rev-vdW-DF2 relaxation of a slab in our DFT code, 10 runs (78 to 84 atoms): 64 to 546 s each on 16 vCPUs (AMD EPYC, Intel Xeon).", "rev-vdW-DF2 single point on a slab in our DFT code, with a search for lower electronic states, 3 runs (78 to 84 atoms): 34 to 518 s each on 16 vCPUs (AMD EPYC).", "a search for a fragment's poses with the learned potential PET-MAD (78 atoms): 553 s on 16 vCPUs (AMD EPYC).", "a search for a fragment's poses among spectators with the learned potential PET-MAD (84 atoms): 376 s on 16 vCPUs (AMD EPYC).", "r²SCAN+rVV10 single point on a slab in our DFT code, with a search for lower electronic states, 2 runs (78 to 84 atoms): 156 to 634 s each on 16 vCPUs (AMD EPYC, Intel Xeon).", "optB88-vdW single point on a slab in our DFT code, with a search for lower electronic states, 2 runs (78 to 84 atoms): 65 to 187 s each on 16 vCPUs (AMD EPYC, Intel Xeon).", "RPBE single point on a slab in our DFT code, with a search for lower electronic states, 2 runs (78 to 84 atoms): 61 to 64 s each on 16 vCPUs (AMD EPYC).", "rev-vdW-DF2 force constants of an adsorbate by finite differences in our DFT code (84 atoms): 945 s on 16 vCPUs (AMD EPYC)."]}